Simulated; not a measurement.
{"formula": "FeHgAsO", "space_group": "P4/nmm", "property": "band gap", "method": {"name": "HSE06, without phonons or spin–orbit coupling", "program": "dft", "known_error": "In our tests HSE06 left no gap in two magnets that are measured to have one of about 1 eV or more."}, "notes": ["The calculation keeps the crystal's symmetry, so it could miss a gap that needs orbitals or charges to order, or atoms to pair.", "The remaining notes are on the crystal's structure and ground state.", "r²SCAN can give a metal moments that are too large, or that the real one lacks, and can choose the wrong order."], "caution": "The crystal's structure or ground state is in some doubt; see the notes after the results.", "values": {"band_gap_eV": 0.0}, "structure": {"origin_choice": 2, "cell": {"a": 4.05, "c": 9.402}, "sites": [["Fe", "2c", 0.25, 0.25, 0.4494], ["Hg", "2a", 0.75, 0.25, 0], ["As", "2c", 0.25, 0.25, 0.195], ["O", "2b", 0.75, 0.25, 0.5]], "relaxed_in": "r²SCAN", "starting_structure": "a calculated one from the Open Quantum Materials Database"}, "ground_state": {"method": "r²SCAN", "program": "dft", "energy_above_hull_meV_per_atom": 393, "band_gap_eV": 0.0, "band_gap_with_spin_orbit_eV": 0.0, "magnetic_order": "antiferromagnetic"}, "notes_on_the_results": {"notes": ["The valence and conduction bands overlap, by at least 0.58 eV.", "The remaining notes are on the crystal's structure and ground state.", "In its magnetic order, a distortion strains the crystal by up to 0.4%, which is averaged out in the structure that is given.", "The ground state's bands, in r²SCAN, touch or overlap only slightly, and that functional can close a real gap."]}, "run_times": {"this_property": ["HSE06 single point with band energies (16 atoms, 75 k-points, bands at 12 k-points, spin-polarised): 3.2 min on 16 vCPUs (Intel Xeon).", "HSE06 single point with band energies (16 atoms, 75 k-points, bands at 12 k-points, spin-polarised): 1.9 min on 32 vCPUs (Intel Xeon).", "PBEsol+U single point, 2 runs (16 atoms, 8 k-points, spin-polarised): 14 to 17 s each on 4 vCPUs (Intel Xeon).", "PBEsol+U search for the lowest filling of the orbitals (16 atoms, 8 k-points, spin-polarised, light settings): 2.7 min on 4 vCPUs (Intel Xeon).", "Together these used 2.1 vCPU-hours."]}}